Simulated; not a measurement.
{"formula": "SiC", "space_group": "P6_3mc", "property": "point defect", "of": {"defect": "F on C's site", "site": ["C", "2b", "1/3", "2/3", 0.4381]}, "method": {"name": "HSE06 supercell at one k-point, with the atoms relaxed from where r²SCAN left them after a search in PBEsol, and corrected for its size, with r²SCAN's changes of energy in a larger supercell of 184 atoms", "program": "VASP 6.6.1, with our DFT code for the band gap and the permittivities, and pydefect 0.10.1 for the correction", "known_error": "This sort of defect wasn't checked systematically, but donors' levels deeper than 0.1 eV were 0.3 eV from measured ones on average, and anion vacancies' 0.5 eV; those tests had no larger supercell and no relaxation in the hybrid. This method failed a later check on impurities of many sorts, though it would have passed without the cases in Ge. It missed 11 of 52 measured levels, and we allowed at most a fifth. With each missed one put at a band edge, it was off by 17% of the gap on average, and a guess of mid-gap by 24%. That leaves out 54 more, which it hadn't settled or hadn't been run for. Of the 33 in hosts other than Ge it missed 2, and was off by 9%, against that guess's 24%."}, "notes": ["Only the nearest neighbours are listed, so longer bonds may be left out. An element's sites are numbered in the order in which the structure lists them.", "The remaining notes are on the crystal's structure and ground state.", "A crystal with this formula and space group has been made, but this one began from another, predicted structure, and needn't have the same arrangement of atoms.", "The gap in r²SCAN is typically 20 to 30% too narrow, by our tests."], "caution": "Some of these results are doubtful; see the notes after them.", "values": {"host_band_gap_eV": 3.14, "stable_charges": [3, 1, 0], "further_charges_may_be_stable": true, "transition_levels": [{"charges": "+3/+1", "above_valence_band_eV": 1.23, "below_conduction_band_eV": 1.91}, {"charges": "+1/0", "above_valence_band_eV": 2.85, "below_conduction_band_eV": 0.29}]}, "structure": {"cell": {"a": 3.078, "c": 10.076}, "sites": [["Si", "2a", 0, 0, 0], ["Si", "2b", "1/3", "2/3", 0.2501], ["C", "2a", 0, 0, 0.1874], ["C", "2b", "1/3", "2/3", 0.4381]], "relaxed_in": "r²SCAN", "starting_structure": "a calculated one from the Alexandria database"}, "ground_state": {"method": "r²SCAN", "program": "our DFT code", "energy_above_hull_meV_per_atom": 0, "magnetic_order": "none"}, "notes_on_the_results": {"notes": ["Charges from +3 to −1 were calculated, in a supercell of 96 atoms whose images lie 10.1 Å apart. There, at one mean-value k-point, away from Γ, VASP relaxed 44 defect structures with PBEsol, and then, with r²SCAN, the best at each charge that the defect held. A relaxation stops, often at its first step in the second functional, once it is predicted to gain under 4 meV more in the first or 8 meV in the second, and that gain is counted. One that runs out of steps may have up to 50 meV left. The size correction (after Kumagai and Oba) uses a static permittivity of 9.8 to 10.4 by axis. Each of two sites of C had its own search through the charges. The numbers here are for the site C2, on which the defect costs least in r²SCAN, to within 0.05 eV, at a charge of 0.", "VASP then relaxed the perfect cell and five of the defect's structures in HSE06, on the same lattice. The perfect cell's atoms hardly moved. The valence-band top is the perfect cell's highest level, moved by r²SCAN's step from its k-point to the true top, and the gap of 3.1 eV is HSE06's by our DFT code.", "With r²SCAN, VASP also relaxed the states that are stable or nearly so in a larger supercell, of 184 atoms whose images lie 13.0 Å apart, and corrected them likewise. That changed their energies by −0.09 eV at +3, −0.04 eV at +2, 0.00 eV at +1, +0.11 eV at 0 and +0.20 eV at −1. HSE06 wasn't run in that cell, and its energies at those charges are given the same changes. A still larger cell might move a level by up to as much again, either way.", "As the Fermi level rises through the gap, the defect's charge goes from +3 to +1, then 0. (+3/+1) lies 1.23 eV above the valence-band top and 1.91 eV below the conduction-band bottom. It takes more than one electron at once, but there the charge +2 lies 0.04 eV higher, so near that a negative U isn't shown. (+1/0) lies 2.85 eV above the valence-band top and 0.29 eV below the conduction-band bottom. No negative state was found to be stable in the gap (though the crossing (0/−1) lies only 0.08 eV inside the conduction band).", "Counting from the valence-band top, the study from r²SCAN's energies, in the same gap, has (+3/+1) at 1.30 eV; (+1/0) at 2.90 eV.", "At a charge of +3, it has 4 Si at 2.15 to 2.23 Å, where C had 4 Si at 1.89 Å. At a charge of +1, it has 2 Si at 1.77 to 1.80 Å, where C had 4 Si at 1.89 Å (of which 2 Si are now 2.55 Å away), and lies 0.9 Å off the site. At a charge of 0, with one unpaired electron and 40% of the atoms' spin on three Si, it has 2 Si at 1.79 to 1.83 Å, where C had 4 Si at 1.89 Å (of which 2 Si are now 2.55 Å away), and lies 0.9 Å off the site.", "The defect's own relaxation in HSE06 gained 0.00 eV at +3, 0.01 eV at +2, 0.00 eV at +1, 0.00 eV at 0 and 0.01 eV at −1.", "The following capture's numbers are only for information, and aren't settled, since one of its two states isn't counted as stable. At a charge of +3 the defect can capture an electron from the conduction-band bottom, which frees 1.87 eV. The atoms then move, by 1.5 amu^½ Å in mass-weighted distance, and give 0.31 eV to phonons, so the emission peaks at 1.56 eV. Of that relaxation, 0.08 eV is the correction for the cell's size, mostly for the ions' polarisation beyond it. The motion and its forces are only those within the cell. By the forces that set off that motion, the phonons' mean energy is 57 meV, and so the Huang–Rhys factor is 5.4. That makes the band 0.31 eV wide at half its height in the cold, and 0.35 eV at 300 K. The two states' parabolas cross 2.0 eV up, which is the classical barrier to capture without light. Any error in HSE06's gap passes into these energies. This capture is at the level (+3/+2), 1.27 eV above the valence-band top and 1.87 eV below the conduction-band bottom. That isn't among the levels above, since the state at a charge of +2 misses being stable by 0.04 eV where it comes nearest. In that state, with one unpaired electron and 58% of the atoms' spin on three Si, it has 1 Si at 1.80 Å, where C had 4 Si at 1.89 Å (of which 3 Si are now 2.25 to 2.36 Å away), and lies 0.3 Å off the site.", "The levels on the other site are only for information, and are from r²SCAN's energies in the first supercell, counted from HSE06's valence-band top. On C1 it costs 0.20 eV less in mid-gap, and has (+3/+2) at 1.03 eV; (+2/+1) at 1.16 eV; (+1/0) at 2.99 eV; (0/−1) at 3.09 eV.", "HSE06 often makes so wide a gap too narrow, by a few tenths of an eV or, in the widest, by over 2 eV, so levels may lie further from one edge or both than is given, and one just inside the true gap may be missed.", "The functionals r²SCAN and HSE06 agree that this defect can turn positive (a donor level), and that it is stable at a charge of +3, +1 and 0. A level counts here however deep it is, and needn't dope the crystal. Further charges may be stable in each. Of the levels that can be compared, (+3/+1) differs most: r²SCAN and HSE06 put it 41% and 39% of the way up their gaps, and differ by 2% of the gap. These results aren't independent: the hybrid starts from r²SCAN's structures and spins and tries no other charge, and r²SCAN takes HSE06's band edges. The defect wasn't calculated in DD-RSH-CAM.", "Across a series of dopants on C's site in this crystal, r²SCAN, HSE06 and DD-RSH-CAM mostly agree on the trend of the levels that all three give as values. Among 26 dopants, 612 pairs of those levels have the same charges and lie at least 5% of the gap apart in some functional, and all three put 551 of these pairs in the same order. That leaves out any level that one of them doesn't settle, on which they may agree less. On whether a dopant can turn positive, negative, both or neither anywhere in the gap, they agree for 20 of the 24 whose stable charges all three give."]}, "run_times": {"this_property": ["Our DFT code, r²SCAN single point (8 atoms, 192 k-points): 10 s on 4 vCPUs (Intel Xeon).", "Our DFT code, HSE06 single point with band energies (8 atoms, 192 k-points, bands at 2 k-points): 10 s on 16 vCPUs (Intel Xeon).", "Our DFT code, r²SCAN single point with band energies (8 atoms, 300 k-points, bands at 4 k-points): 7 s on 4 vCPUs (Intel Xeon).", "Our DFT code, r²SCAN DFPT Γ-point phonons, permittivity and Born charges with their ground state (8 atoms, 192 k-points, further k-points of its own for the field's response): 13 s on 16 vCPUs (Intel Xeon).", "pydefect, finite-size charge corrections, 55 runs: 2 to 4 s each on 4 vCPUs (AMD EPYC), summing to 2.6 min.", "Its runs, timed or not, include those on the perfect crystal, and the semilocal search for the defect's structures."]}}